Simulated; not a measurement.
{"formula": "Au3In2", "space_group": "P-3m1", "property": "vacancy", "of": {"defect": "In vacancy", "ends_as": "Au on In's site beside a vacancy of Au", "charge": 0}, "method": {"name": "r²SCAN supercell, relaxed in a fixed cell", "program": "dft", "known_error": "In 25 pure metals the vacancy's energy was 0.3 eV from the measured one on average and up to 1.1 eV off; no alloy or metallic compound was checked, and of magnetic compounds only two oxides, whose O vacancies were 0.3 and 0.9 eV too high."}, "notes": ["It is in a supercell of 50 atoms that repeats every 9.8 Å.", "Its cell was run without spin, so no moment was looked for.", "In the compound the chemical potential of In is at most its element's, and wherever it is lower, the vacancy costs less by as much.", "The values leave out spin–orbit coupling."], "values": {"formation_energy_with_its_atom_put_in_its_element_eV": 0.62, "the_same_with_no_atom_moved_eV": 1.6, "element_as": "tetragonal In (space group I4/mmm)", "change_of_net_moment_muB": null}, "structure": {"cell": {"a": 4.62, "c": 5.736}, "sites": [["Au", "1a", 0, 0, 0], ["Au", "2d", "1/3", "2/3", 0.1939], ["In", "2d", "1/3", "2/3", 0.6787]], "relaxed_in": "r²SCAN", "starting_structure": "a calculated one from the Materials Project"}, "ground_state": {"method": "r²SCAN", "program": "dft", "energy_above_hull_meV_per_atom": 7, "magnetic_order": "none"}, "notes_on_the_results": {"notes": ["Relaxing moves the nearest atoms: 8 Au by between 2.29 Å inwards and 0.18 Å outwards. One Au atom moves into the empty site and leaves its own, so the defect is an antisite beside a vacancy of Au. The distances that shorten by 0.4 Å or more, to under 3.6 Å, are 3 Au–Au from 4.41 to 2.79 Å, 1 Au–Au from 5.74 to 3.22 Å and 2 Au–Au from 5.34 to 3.57 Å.", "A learned potential (PET-OMat) gave DFT its first guess. It also pushed the atoms around this vacancy to look for other minima, and the lowest that it reached in that way led DFT to the form that counts. Such a search can miss a still lower one. Also relaxed: the same site from its first guess, 0.43 eV higher (its largest move is Au's 0.93 Å and its shortest new contact is Au–Au at 2.91 Å)."]}, "run_times": {"this_property": ["The learned potential PET-OMat, relaxations of a supercell with a vacancy (49 atoms, 1 defect position): 64 s on 16 vCPUs (AMD EPYC).", "r²SCAN relaxation in a fixed cell, 4 runs (3×3×3 k-mesh): from 2.1 min (49 atoms, 5 steps) to 3.8 min (50 atoms, 7 steps) on 16 vCPUs (AMD EPYC), summing to 12 min.", "r²SCAN single point, 4 runs: from 22 s (5 atoms, 1,400 k-points) to 5.3 min (49 atoms, 140 k-points) on 16 vCPUs (AMD EPYC), summing to 12 min.", "r²SCAN single point (5 atoms, 270 k-points): 11 s on 4 vCPUs (AMD EPYC).", "Together these used 6.5 vCPU-hours.", "Its runs, timed or not, include those on the perfect crystal, but not any shared ones behind its element's energy."]}}